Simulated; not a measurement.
{"formula": "MnTe", "space_group": "P6_3/mmc", "property": "Bader charges", "method": {"name": "r²SCAN, with Bader's analysis of the density", "program": "our DFT code", "known_error": "In our tests on over 100 crystals, our DFT code's and VASP's mean charges of an element differed by 0.01 e in the median, and by about 0.3 e at most, in perchlorates, where our DFT code's match a calculation with all the electrons."}, "notes": ["A Bader charge is not an oxidation state: in a salt it's usually smaller, and in an alloy it also counts how the atoms share the space.", "Our own script averages the atoms' charges, and gives any maximum of the density on a bond between two like atoms of a non-metal or metalloid to those atoms.", "The values leave out spin–orbit coupling.", "The remaining notes are on the crystal's structure and ground state.", "A real form can lie above another if it is made at high pressure or temperature. DFT can also misrank two forms, as r²SCAN puts rutile above anatase, and hcp Co above bcc.", "With spin–orbit coupling a gap in r²SCAN is usually too narrow, so it needn't be nearer the real one than the gap without.", "r²SCAN can choose the wrong magnetic order, or give one to a crystal that really has none."], "caution": "The crystal's structure or ground state is in some doubt; see the notes after the results.", "structure": {"cell": {"a": 4.133, "c": 6.616}, "sites": [["Mn", "2a", 0, 0, 0], ["Te", "2c", "1/3", "2/3", 0.25]], "relaxed_in": "r²SCAN", "starting_structure": "a calculated one from the Materials Project"}, "values": {"mean_charges_e": {"Mn": 1.01, "Te": -1.01}, "mean_basin_volumes_Å3": {"Mn": 13.7, "Te": 35.3}}, "ground_state": {"method": "r²SCAN", "program": "our DFT code", "energy_above_hull_meV_per_atom": 48, "magnetic_order": "antiferromagnetic"}, "notes_on_the_results": {"notes": ["The remaining notes are on the crystal's structure and ground state.", "The crystal's relaxation began in space group Pnma with 8 atoms in the primitive cell, and ended within 0.03 Å of the higher symmetry of space group P6_3/mmc.", "The crystal lies 48 meV per atom above another structure of this formula, one from our own calculations in space group P4/nmm.", "Without a U, the gap in r²SCAN of a compound with moments on an open d shell can be several times too narrow."]}, "run_times": {"this_property": ["Our DFT code, r²SCAN single point with Bader charges (8 atoms, 192 k-points, spin-polarised): 28 s on 16 vCPUs (Intel Xeon)."]}}